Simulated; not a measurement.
{"film": "amorphous In–Ga–Zn oxide (In:Ga:Zn = 1:1:2)", "defect": "an oxygen vacancy", "method": "Plane-wave PAW DFT in VASP 6.6.1, with the potentials In_d, Ga_d_GW, Zn, O and H, at 450 eV, in a periodic amorphous cell of about 72 metal atoms, made self-consistent at the one k-point (¼, ¼, ¼). Each run begins with a rough one in PBEsol, which in a charged cell gives a BRMIX warning, as it starts from neutral atoms. Every run is a single point at a structure that r²SCAN relaxed in our DFT code, in a cell that a learned potential had quenched. A defect's structure is a minimum from a search about one site. It needn't be the lowest there, nor its charge the stable one. The cell has one defect for about 100 O, and a uniform background cancels any charge. Its O are matched to the perfect film's by the least movement, which also names any vacant site, and a distance from the defect is from the nearest of that site and its H. r²SCAN and LAK are meta-GGAs, and HSE06 is a screened hybrid. A quadrupole coupling, as NMR sees it, is C_Q = eQV_zz/h, where V_zz is the largest principal value in size of the electric field gradient at the nucleus, with the atoms at rest and no spin. η is that tensor's asymmetry, from 0 to 1, and near 1 the sign of C_Q means little. Q is 2.85783 for ²H, −25.58 for ¹⁷O, 772 for ¹¹⁵In, 107 for ⁷¹Ga and 122 for ⁶⁷Zn, in mb (Pyykkö, Mol. Phys. 116, 1328, 2018), the last good to 8%. The cores are frozen, so their polarisation is left out. The atoms described are any H, any hydroxyl's O, the nearest metal to any H on metal and, where electrons are trapped, the nearby metal or pair of metals whose spheres gain most s electrons in r²SCAN. Beside an H, those must also match the metals that hold the electrons in our DFT code. If that leaves no O or no metal, the most changed one is added, which is that within 4 Å whose 1s level the defect moves most, up or down. In, Ga and Zn count as bonded to O within 2.65, 2.35 and 2.5 Å, and to H within 2.45, 2.2 and 2.25, and H to O within 1.3. Sites with no such form, which can be most of them, give no value. Two sites that lead to one form count once, and a quantity is over those that have it in all its methods.", "film's_making": "The film is modelled by 8 cubic, periodic and stoichiometric cells of 162 atoms, with no surface and no hydrogen of their own. A learned potential cooled each from a melt, at 30 K/ps from 1,900 to 700 K, at no pressure. Most compositions were cooled more slowly, but those like this one then tend to crystallise. r²SCAN relaxed the cells to zero pressure, though a cube keeps a shear stress of about 1 GPa, and aged them: it put a vacancy (neutral, and +2) or a proton at each O, or a hydride beside each metal atom, relaxed, undid that and relaxed again, and kept any form that was over 0.04 eV lower with no O–O or metal–metal bond. A wider search can still find lower ones. A sputtered or ALD film isn't made so, and its structure may differ.", "known_errors": "Against PySCF's r²SCAN with all electrons in 11 small molecules, the gradients at In, Ga and Zn were on average 10 to 12% too small with the usual potentials, and 2 to 4% with semicore ones, which free the next s and p shells. With either they were about 4% too small at O, and 3% too large at H. In four cells of amorphous InGaZnO₄, semicore potentials raised In's by 10%, Ga's by 9% and Zn's by 4%. No value here is corrected for that. In five defects' cells with the usual potentials, a cutoff of 600 eV or four k-points moved an element's in r²SCAN by under 1% on average. No larger cell was tried, and no second code has repeated a film.", "lab_check": "Against seven measured couplings of Zn, Ga and O in crystalline oxides and hydroxides, r²SCAN's median miss was 20%, which misses our bar of 15%, LAK's 20% and HSE06's 18%. r²SCAN's were 20 to 26% too small at three Ga, 43% at the one Zn, and up to 17% too large at three O. With semicore potentials, which we tried afterwards, its median miss was 18%. We found none at In or H, or in a film.", "summary_of": "Quadrupole couplings", "density_g/cm³": 5.67, "cells": 8, "the size of ¹¹⁵In's C_Q at a metal with a share of the trapped electrons at charge 0, in MHz": {"values": 17, "how_many_of_those_are_of_a_form_that": {"relaxes to another structure in HSE06": 1, "is shallow in r²SCAN, and may ionise in a larger cell": 1, "leaves a lasting rearrangement of the film": 2}, "mean": {"r²SCAN": 258, "LAK": 265, "HSE06": 275}, "standard_deviation": {"r²SCAN": 102, "LAK": 103, "HSE06": 108}, "least": {"r²SCAN": 91}, "mean_by_the_atom's_neighbours,_or_for_a_hydroxyl's_H_by_its_O's": {"4 O (12 values)": {"r²SCAN": 266, "LAK": 273, "HSE06": 283}, "5 O (3 values)": {"r²SCAN": 173, "LAK": 179, "HSE06": 187}}}, "the size of ¹¹⁵In's C_Q at the most changed metal within 4 Å at charge +2, in MHz": {"values": 7, "how_many_of_those_are_of_a_form_that": {"leaves a lasting rearrangement of the film": 5}, "mean": {"r²SCAN": 298, "LAK": 293, "HSE06": 316}, "standard_deviation": {"r²SCAN": 73, "LAK": 73, "HSE06": 76}, "least": {"r²SCAN": 176, "LAK": 174, "HSE06": 191}, "most": {"r²SCAN": 380, "LAK": 377, "HSE06": 403}}, "the size of ¹⁷O's C_Q at the most changed O within 4 Å at charge +2, in MHz": {"values": 35, "how_many_of_those_are_of_a_form_that": {"leaves a lasting rearrangement of the film": 18, "relaxes to another structure in HSE06": 1, "lies over another that a wider search found at its site": 6}, "mean": {"r²SCAN": 3.37, "LAK": 3.17, "HSE06": 3.49}, "standard_deviation": {"r²SCAN": 1.29, "LAK": 1.17, "HSE06": 1.36}, "least": {"r²SCAN": 1.57, "LAK": 1.43, "HSE06": 1.66}, "most": {"r²SCAN": 6.44, "LAK": 6.03, "HSE06": 6.71}, "mean_by_the_atom's_neighbours,_or_for_a_hydroxyl's_H_by_its_O's": {"GaZn2 (3 values)": {"r²SCAN": 4.49, "LAK": 4.19, "HSE06": 4.65}, "GaZn3 (5 values)": {"r²SCAN": 2.58, "LAK": 2.48, "HSE06": 2.64}, "In2Zn2 (3 values)": {"r²SCAN": 2.48, "LAK": 2.38, "HSE06": 2.56}, "InGaZn (3 values)": {"r²SCAN": 5.28, "LAK": 4.87, "HSE06": 5.49}, "InGaZn2 (5 values)": {"r²SCAN": 2.82, "LAK": 2.7, "HSE06": 2.91}}}, "the size of ¹⁷O's C_Q at the most changed O within 4 Å at charge 0, in MHz": {"values": 32, "how_many_of_those_are_of_a_form_that": {"leaves a lasting rearrangement of the film": 6, "relaxes to another structure in HSE06": 1, "is shallow in r²SCAN, and may ionise in a larger cell": 1}, "mean": {"r²SCAN": 3.18, "LAK": 2.98, "HSE06": 3.3}, "standard_deviation": {"r²SCAN": 1.3, "LAK": 1.19, "HSE06": 1.36}, "least": {"r²SCAN": 0.9, "LAK": 0.88, "HSE06": 0.9}, "most": {"r²SCAN": 5.65, "LAK": 5.21, "HSE06": 5.91}, "mean_by_the_atom's_neighbours,_or_for_a_hydroxyl's_H_by_its_O's": {"Ga2Zn (4 values)": {"r²SCAN": 4.98, "LAK": 4.65, "HSE06": 5.16}, "GaZn3 (3 values)": {"r²SCAN": 2.33, "LAK": 2.22, "HSE06": 2.44}, "InGaZn (3 values)": {"r²SCAN": 5.08, "LAK": 4.69, "HSE06": 5.32}, "InGaZn2 (7 values)": {"r²SCAN": 2.87, "LAK": 2.71, "HSE06": 2.99}, "InZn3 (3 values)": {"r²SCAN": 1.34, "LAK": 1.32, "HSE06": 1.33}}}, "the size of ⁶⁷Zn's C_Q at a metal with a share of the trapped electrons at charge 0, in MHz": {"values": 10, "how_many_of_those_are_of_a_form_that": {"leaves a lasting rearrangement of the film": 4, "is shallow in r²SCAN, and may ionise in a larger cell": 1}, "mean": {"r²SCAN": 19.0, "LAK": 19.6, "HSE06": 19.8}, "standard_deviation": {"r²SCAN": 10.5, "LAK": 10.7, "HSE06": 10.7}, "least": {"HSE06": 9.0}}, "the size of ⁶⁷Zn's C_Q at the most changed metal within 4 Å at charge +2, in MHz": {"values": 22, "how_many_of_those_are_of_a_form_that": {"leaves a lasting rearrangement of the film": 8, "lies over another that a wider search found at its site": 5}, "mean": {"r²SCAN": 48.3, "LAK": 49.0, "HSE06": 49.0}, "standard_deviation": {"r²SCAN": 10.7, "LAK": 10.8, "HSE06": 10.6}, "least": {"r²SCAN": 15.4, "LAK": 15.7, "HSE06": 16.0}, "most": {"r²SCAN": 61.5, "LAK": 62.3, "HSE06": 61.9}, "mean_by_the_atom's_neighbours,_or_for_a_hydroxyl's_H_by_its_O's": {"3 O (18 values)": {"r²SCAN": 52.3, "LAK": 53.1, "HSE06": 53.0}, "4 O (3 values)": {"r²SCAN": 34.9, "LAK": 35.6, "HSE06": 35.7}}}, "the size of ⁷¹Ga's C_Q at a metal with a share of the trapped electrons at charge 0, in MHz": {"values": 22, "how_many_of_those_are_of_a_form_that": {"leaves a lasting rearrangement of the film": 5}, "mean": {"r²SCAN": 18.6, "LAK": 19.5, "HSE06": 19.6}, "standard_deviation": {"r²SCAN": 9.6, "LAK": 9.8, "HSE06": 9.9}, "least": {"r²SCAN": 7.0, "LAK": 7.6, "HSE06": 7.3}, "most": {"r²SCAN": 53.8, "LAK": 54.3, "HSE06": 55.4}}, "the size of ⁷¹Ga's C_Q at the most changed metal within 4 Å at charge +2, in MHz": {"values": 6, "how_many_of_those_are_of_a_form_that": {"leaves a lasting rearrangement of the film": 5, "relaxes to another structure in HSE06": 1, "lies over another that a wider search found at its site": 1}, "mean": {"r²SCAN": 35.9, "LAK": 36.0, "HSE06": 37.2}, "standard_deviation": {"r²SCAN": 13.8, "LAK": 13.8, "HSE06": 14.3}, "least": {"r²SCAN": 24.8, "LAK": 24.9, "HSE06": 25.5}, "most": {"r²SCAN": 61.9, "LAK": 62.0, "HSE06": 64.2}}}